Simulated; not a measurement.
{"formula": "Ba4Sn3O10", "space_group": "I4/mmm", "property": "phonon spectrum", "method": {"name": "harmonic phonons by finite displacements in r²SCAN", "program": "The DFT code for the forces and phonopy 4.13 for the interpolation, with our own scripts for the force constants and sums", "known_error": "In our tests of r²SCAN on insulators without moments, the highest optical frequency at Γ, without any longitudinal shift, was typically 1.3% from the measured one (91 crystals) and the entropy at 298 K 1.2% (62), with nine in ten within about 6 and 4%, but one soft polar mode was 30% too low."}, "notes": ["The force constants are from frozen waves at 10 distinct wavevectors, on a superlattice that is at least 11 Å across.", "The LO–TO splitting is from Born charges and ε∞ found by perturbation theory with r²SCAN.", "The optical frequencies at Γ are without the shift of the longitudinal modes.", "The sums over the modes are given whether or not the crystal survives to each temperature, and leave out anharmonicity and thermal expansion.", "An instability between the calculated wavevectors could be missed, as could a weak one to a uniform strain.", "The Debye temperature is that of a Debye spectrum with the same mean frequency, and can lie far from the usual one, which rests on the sound waves.", "The dispersion's lines are in the reciprocal axes of the conventional cell, and run from Γ up to the wave that doubles the primitive cell. At ζ = 0 the longitudinal modes have their shift for that direction.", "Wavevectors q are in the reciprocal axes of the conventional cell.", "The values leave out spin–orbit coupling.", "The remaining notes are on the crystal's structure and ground state.", "The gap of an oxide of Zn, Cd, In or tetravalent Sn in r²SCAN is often half the real one."], "values": {"has_imaginary_modes": false, "highest_frequency_cm-1": 742, "optical_frequencies_at_gamma_cm-1": [59, 59, 73, 73, 93, 93, 108, 120, 128, 128, 129, 129, 131, 131, 140, 149, 172, 209, 222, 222, 232, 232, 239, 239, 243, 249, 249, 250, 250, 258, 258, 258, 261, 261, 267, 293, 406, 414, 540, 548, 606, 606, 612, 612, 612, 612, 661, 686], "highest_longitudinal_frequency_at_gamma_cm-1": 699, "frequencies_at_zone_boundary_cm-1": {"q = (0, 0, 1)": [28, 28, 42, 42, 58, 70, 82, 82, 90, 90, 128, 128, 129, 129, 131, 131, 140, 142, 152, 190, 206, 223, 223, 230, 230, 240, 240, 243, 250, 250, 250, 250, 258, 258, 259, 260, 260, 267, 397, 408, 413, 549, 597, 606, 606, 612, 612, 612, 612, 687, 699], "q = (1/2, 0, 1/2)": [84, 84, 92, 93, 95, 95, 101, 104, 108, 112, 116, 125, 129, 139, 142, 153, 154, 163, 183, 203, 210, 221, 228, 236, 250, 251, 261, 261, 262, 268, 270, 272, 276, 291, 297, 312, 315, 381, 382, 405, 415, 469, 486, 521, 576, 609, 614, 614, 679, 701, 719], "q = (1/2, 1/2, 0)": [87, 92, 94, 98, 101, 102, 103, 106, 107, 108, 110, 115, 118, 121, 125, 126, 131, 139, 162, 173, 185, 200, 208, 216, 220, 250, 274, 274, 280, 281, 311, 315, 316, 320, 336, 336, 345, 345, 354, 375, 392, 457, 461, 474, 487, 487, 521, 583, 722, 732, 742]}, "dispersion_cm-1": {"(ζ, 0, 0)": {"ζ = 0": [0, 0, 0, 59, 59, 73, 73, 93, 93, 108, 120, 129, 129, 129, 131, 131, 140, 149, 149, 172, 209, 222, 225, 232, 232, 239, 239, 243, 249, 249, 250, 258, 258, 258, 258, 261, 267, 293, 400, 406, 414, 540, 548, 606, 609, 612, 612, 612, 661, 686, 690], "ζ = 1/2": [84, 84, 92, 93, 94, 96, 100, 105, 108, 112, 116, 126, 129, 139, 141, 153, 158, 160, 183, 203, 210, 221, 228, 236, 250, 251, 261, 262, 263, 268, 270, 272, 276, 291, 297, 312, 315, 381, 382, 405, 415, 469, 486, 521, 576, 609, 614, 614, 679, 701, 719], "ζ = 1": [28, 28, 42, 42, 58, 70, 82, 82, 90, 90, 128, 128, 129, 129, 131, 131, 140, 142, 152, 190, 206, 223, 223, 230, 230, 240, 240, 243, 250, 250, 250, 250, 258, 258, 259, 260, 260, 267, 397, 408, 413, 549, 597, 606, 606, 612, 612, 612, 612, 687, 699]}, "(ζ, ζ, 0)": {"ζ = 0": [0, 0, 0, 59, 59, 73, 73, 93, 93, 108, 120, 129, 129, 129, 131, 131, 140, 149, 149, 172, 209, 222, 225, 232, 232, 239, 239, 243, 249, 249, 250, 258, 258, 258, 258, 261, 267, 293, 400, 406, 414, 540, 548, 606, 609, 612, 612, 612, 661, 686, 690], "ζ = 1/4": [77, 82, 84, 92, 93, 93, 96, 105, 109, 110, 112, 127, 151, 153, 158, 159, 164, 166, 167, 179, 187, 188, 204, 208, 209, 241, 247, 248, 257, 259, 274, 283, 290, 299, 311, 314, 324, 351, 384, 394, 405, 493, 498, 541, 551, 563, 563, 585, 710, 719, 732], "ζ = 1/2": [87, 92, 94, 98, 101, 102, 103, 106, 107, 108, 110, 115, 118, 121, 125, 126, 131, 139, 162, 173, 185, 200, 208, 216, 220, 250, 274, 274, 280, 281, 311, 315, 316, 320, 336, 336, 345, 345, 354, 375, 392, 457, 461, 474, 487, 487, 521, 583, 722, 732, 742]}, "(0, 0, ζ)": {"ζ = 0": [0, 0, 0, 59, 59, 73, 73, 93, 93, 108, 120, 129, 129, 129, 129, 131, 131, 149, 162, 172, 213, 222, 222, 232, 232, 239, 239, 243, 249, 249, 250, 250, 258, 258, 258, 261, 261, 267, 398, 406, 415, 548, 598, 606, 606, 612, 612, 612, 612, 686, 699], "ζ = 1/2": [17, 17, 32, 51, 51, 78, 78, 92, 92, 92, 128, 128, 129, 129, 131, 131, 131, 147, 156, 182, 210, 222, 222, 231, 231, 239, 239, 243, 249, 249, 250, 250, 258, 258, 259, 260, 260, 267, 398, 407, 414, 548, 597, 606, 606, 612, 612, 612, 612, 687, 699], "ζ = 1": [28, 28, 42, 42, 58, 70, 82, 82, 90, 90, 128, 128, 129, 129, 131, 131, 140, 142, 152, 190, 206, 223, 223, 230, 230, 240, 240, 243, 250, 250, 250, 250, 258, 258, 259, 260, 260, 267, 397, 408, 413, 549, 597, 606, 606, 612, 612, 612, 612, 687, 699]}}, "density_of_states": {"bin_width_cm-1": 40, "percent_of_modes": [0, 3, 18, 12, 9, 8, 13, 8, 3, 4, 3, 1, 3, 3, 4, 2, 0, 4, 2]}, "mean_frequency_cm-1": 280, "mean_frequency_by_element_cm-1": {"Ba": 109, "Sn": 218, "O": 367}, "debye_temperature_of_the_mean_frequency_K": 538, "widest_gap_cm-1": 42, "branch_groups": [{"branches": 41, "range_cm-1": [0, 415], "kinetic_energy_percent": {"O": 50, "Ba": 29, "Sn": 21}}, {"branches": 10, "range_cm-1": [457, 742], "kinetic_energy_percent": {"O": 97}}], "zero_point_energy_meV_per_atom": 52.1, "vibrational_free_energy_meV_per_atom": {"50 K": 52, "100 K": 50, "200 K": 37, "298 K": 15, "600 K": -90, "1000 K": -286}, "vibrational_entropy_J_per_K_mol_atoms": {"50 K": 1.9, "100 K": 7.2, "200 K": 17.2, "298 K": 25.0, "600 K": 40.7, "1000 K": 53.0}, "isochoric_heat_capacity_J_per_K_mol_atoms": {"50 K": 4.5, "100 K": 11.0, "200 K": 17.8, "298 K": 20.9, "600 K": 23.7, "1000 K": 24.5}, "isochoric_specific_heat_at_298_K_J_per_g_K": 0.333, "mean_on_site_force_constant_N_per_m": {"Ba": 110, "Sn": 406, "O": 157}, "rms_displacement_along_one_axis_at_298_K_Å": {"Ba": 0.076, "Sn": 0.053, "O": 0.091}, "rms_displacement_along_one_axis_at_0_K_Å": {"Ba": 0.035, "Sn": 0.028, "O": 0.061}, "rms_displacement_by_axis_at_298_K_Å": {"Ba": {"c": 0.072, "perpendicular to c": 0.078}, "Sn": {"c": 0.055, "perpendicular to c": 0.052}, "O": {"c": 0.09, "perpendicular to c": 0.092}}}, "structure": {"cell": {"a": 4.143, "c": 29.83}, "sites": [["Ba", "4e", 0, 0, 0.2969], ["Ba", "4e", 0, 0, 0.4313], ["Sn", "2a", 0, 0, 0], ["Sn", "4e", 0, 0, 0.1387], ["O", "4c", 0, 0.5, 0], ["O", "4e", 0, 0, 0.0692], ["O", "4e", 0, 0, 0.2078], ["O", "8g", 0, 0.5, 0.1379]], "relaxed_in": "r²SCAN", "starting_structure": "a calculated one from the Alexandria database"}, "ground_state": {"method": "r²SCAN", "program": "dft", "energy_above_hull_meV_per_atom": 0, "magnetic_order": "none"}, "notes_on_the_results": {"notes": ["The zone's boundary is listed only where a wave doubles the cell. The softest mode there has 48% of its kinetic energy on Ba, 37% on Sn and 15% on O, and moves the atoms mostly perpendicular to c."]}, "run_times": {"this_property": ["r²SCAN single point (17 atoms, 256 k-points): 32 s on 4 vCPUs (AMD EPYC).", "r²SCAN single point, 104 runs: from 16 s (17 atoms, 256 k-points) to 3.4 min (68 atoms, 64 k-points) on 16 vCPUs, summing to 2.3 h.", "r²SCAN DFPT permittivity and Born charges with their ground state (17 atoms, 81 k-points, further k-points of its own for the field's response): 18 s on 16 vCPUs (AMD EPYC).", "phonopy, phonon spectrum and thermal properties from given force constants (17 atoms): 7 s on 4 vCPUs (AMD EPYC).", "phonopy, phonon density of states from given force constants (17 atoms): 4 s on 4 vCPUs (AMD EPYC).", "phonopy, phonon dispersion from given force constants (17 atoms): 3 s on 4 vCPUs (AMD EPYC).", "Together these used 38 vCPU-hours."]}}